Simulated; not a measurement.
{"formula": "Pt3AlB", "space_group": "R-3c", "property": "plasma frequency and Fermi velocity", "method": {"name": "r²SCAN", "program": "The DFT code and BoltzTraP2 26.3.1", "known_error": "In our tests on 28 metals, its plasma frequencies missed the measured ones by 13% in the median and were mostly too high, most of all in the magnets Fe and FeSn, at 1.7 and 2.6 times the measured."}, "notes": ["BoltzTraP2 interpolated the bands from 160 irreducible k-points. The sums over the Fermi surface are at 300 K, without spin–orbit coupling. The plasma frequency is Drude's, unscreened. All electrons are taken to have one mean free path λ, which isn't calculated. Correlations that make electrons heavier are left out."], "structure": {"cell": {"a": 6.412, "c": 11.482}, "sites": [["Pt", "18e", 0.3851, 0, 0.25], ["Al", "6a", 0, 0, 0.25], ["B", "6b", 0, 0, 0]], "relaxed_in": "r²SCAN", "starting_structure": "a calculated one from the Open Quantum Materials Database"}, "values": {"plasma_frequency_eV": 5.06, "rms_fermi_velocity_1e5_m_per_s": 9.63, "resistivity_times_mean_free_path_1e-16_ohm_m2": 19.0, "lowest_plasma_frequency_eV": 4.77, "highest_plasma_frequency_eV": 5.2, "resistivity_times_mean_free_path_along_best_axis_1e-16_ohm_m2": 18.7, "resistivity_times_mean_free_path_along_worst_axis_1e-16_ohm_m2": 19.5}, "ground_state": {"method": "r²SCAN", "program": "dft", "energy_above_hull_meV_per_atom": 6, "magnetic_order": "none"}, "notes_on_the_results": {"notes": ["The plasma frequency is 5.20 eV in the ab plane and 4.77 along c, with a root mean square of 5.06. On their own k-mesh, these sums have 0.14 states per eV and atom at the Fermi level.", "The resistivity times λ is 18.7 × 10⁻¹⁶ Ω m² in the ab plane and 19.5 along c, with a harmonic mean of 19.0.", "The remaining notes are on the crystal's structure and ground state.", "The crystal's relaxation began in space group R-3 with 10 atoms in the primitive cell, and ended within 0.03 Å of the higher symmetry of space group R-3c."]}, "run_times": {"this_property": ["r²SCAN single point with band energies (10 atoms, 400 k-points, bands at 77 k-points): 18 s on 4 vCPUs (AMD EPYC).", "r²SCAN single point with band energies, 2 runs (10 atoms, 400 k-points): 8 s (bands at 160 k-points) and 12 s (bands at 320 k-points) on 16 vCPUs (AMD EPYC).", "BoltzTraP2, band interpolation and Boltzmann transport, 2 runs (10 atoms, 4 bands): 8 s (77 irreducible k-points) and 9 s (160 irreducible k-points) on 4 vCPUs (AMD EPYC).", "Together these used 7.7 vCPU-minutes."]}}